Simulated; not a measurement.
{"material": "amorphous SiO₂/largely crystalline HfO₂ with an oxide layer of 75% Tl and 25% Lu", "family": "dipole layers between amorphous silica and largely crystalline hafnia", "design": {"dopant": "Tl", "codopant": "Lu", "share": 25}, "added_cations_1e14_per_cm2": {"Lu": 1.81, "Tl": 5.44}, "method": "Learned potentials made this structure. NEP89 quenched the two films, and PET-MAD relaxed them, and then, with every mass set to 25 u, melted the middle of the stack at 5000 K, held it at 3200 K for 4.5 ps, cooled it to 1400 K in 9 ps and then to 100 K, and relaxed it. r²SCAN at 500 eV (PAW, Γ point, dipole correction) then relaxed it for up to 12 steps, towards 0.12 eV/Å. Atoms tagged 0 stayed where the potentials put them, and those tagged 2 moved as one body. The undoped stacks' and crystalline oxides' values were calculated beforehand in the DFT code, with the same PAW files. A threshold shift is the vacuum step of a blank, which is the same stack with a layer of HfO₂, less this stack's.", "check_against_measurements": "This method missed its check: for six elements, differences between mean shifts were 0.32 V off, where 0.25 was allowed and predicting no change gives 0.44. That supports a large change's direction, and not its size. The other quantities are unchecked. No measured shift was compared for Lu. No measured shift was compared for Tl.", "limits": "There is no silicon channel, gate metal or fixed charge, and the layer was put at the interface by hand. The potentials have no explicit long-range electrostatics. PET-MAD's energies favour large dipoles more than r²SCAN's do, so it probably exaggerates differences between layers. The slab's free faces can set its gap. The melt's height is fixed by an assumed volume for each oxide, which the added thickness mostly repeats.", "note": "This is one small glass. Its step scatters from glass to glass by 0.6 to 1.2 V, depending on the layer, so only the mean of many is a prediction. A state's shares are as the DFT code divides it among the atoms, and another division would give other shares.", "zero_of_the_shifts": "The blank only adds HfO₂ to HfO₂, which should shift nothing, yet its vacuum step lies 0.26 ± 0.05 V from that of the stack with no layer, for an unknown cause. So the zero of these shifts is unsure by about that much, and those from the blank were mostly more negative than the measured ones.", "threshold_shift_of_all_cells_V": {"mean": -0.872, "standard_error": 0.071, "cells": 125, "mean_from_the_stack_with_no_layer": -0.607}, "r2SCAN": {"vacuum_step_hafnia_less_silica_eV": -1.137, "slab_gap_eV": 3.422, "highest_filled_state_shares": {"O": 0.67, "Si": 0.0, "Hf": 0.03, "Tl": 0.29, "Lu": 0.01}, "lowest_empty_state_shares": {"O": 0.33, "Si": 0.02, "Hf": 0.05, "Tl": 0.59, "Lu": 0.03}, "threshold_shift_V": -0.486, "largest_force_left_eV_per_angstrom": 0.153, "dopants": {"Lu": {"effective_coordination_number": 5.28, "oxygen_bond_angstrom": 2.169, "share_of_its_oxygens_on_Si": 0.64, "share_of_its_oxygens_on_Hf": 0.45}, "Tl": {"effective_coordination_number": 2.96, "oxygen_bond_angstrom": 2.606, "share_of_its_oxygens_on_Si": 0.62, "share_of_its_oxygens_on_Hf": 0.44}}, "Si_O_Si_bridges": 43, "oxygens_on_one_Si": 10, "O_O_bonds": 0}, "structure_from_the_learned_potentials": {"cell_angstrom": [10.5, 10.5, 29.0], "elements": "O Si O Si O O O Si Si Si Si O O O O O O O Si O O O O O O O O Si Si O O O Si Si Si Si O O O O O Si O Si Si O O Si O O O Si Si Si O O Si O O O O O O O O O O Si Si O O Si O O O O Hf O Hf O Hf O O O O O O O Hf O O O O Hf O Hf Hf Hf Hf Hf O O O O O O O O Hf Hf O O O O O O O O Hf Hf O O Hf O Hf O O Hf O Hf O Hf O O Hf O Hf O Hf Hf O Hf O O O Tl Tl Lu Lu Tl O O O Tl O Tl Tl O", "tags": "11100011011101111000110011011101001011001111000111100000000100000100000112211211111112122112122122112222121111211122211212222222211211212212112211111111111111", "positions_angstrom": [[8.256, 6.792, 11.646], [9.696, 1.335, 13.212], [7.155, 2.301, 10.259], [8.991, 2.382, 6.352], [5.299, 9.043, 7.251], [9.316, 6.219, 5.266], [8.871, 0.503, 14.308], [7.234, 2.674, 11.874], [4.609, 7.704, 7.834], [1.899, 3.044, 10.888], [0.514, 3.29, 15.076], [1.333, 10.428, 10.032], [9.418, 9.768, 7.613], [0.442, 2.324, 10.742], [7.106, 5.358, 9.722], [3.08, 6.751, 11.614], [4.19, 5.244, 9.642], [3.86, 3.095, 8.139], [1.38, 1.75, 6.71], [6.755, 5.609, 5.258], [8.753, 2.392, 12.422], [4.525, 7.744, 9.461], [10.026, 8.776, 5.264], [5.055, 3.831, 5.999], [3.0, 1.841, 10.579], [9.113, 0.74, 9.659], [8.08, 2.36, 7.705], [4.297, 6.565, 10.604], [9.777, 6.949, 10.96], [0.352, 6.866, 12.122], [10.437, 7.407, 7.463], [7.07, 4.314, 12.088], [5.292, 5.45, 5.932], [2.692, 6.386, 6.282], [2.596, 0.823, 9.388], [8.342, 5.941, 8.891], [5.636, 6.475, 11.551], [9.701, 5.766, 9.802], [0.071, 2.704, 6.624], [8.96, 0.892, 5.647], [1.914, 4.087, 9.646], [3.189, 4.448, 16.036], [2.202, 3.744, 12.266], [10.478, 0.79, 10.546], [9.948, 10.167, 6.115], [8.339, 5.241, 7.45], [8.464, 3.611, 5.432], [7.736, 1.42, 9.021], [10.196, 0.247, 12.066], [2.918, 5.024, 17.566], [10.152, 2.739, 16.35], [4.161, 2.634, 6.617], [5.199, 0.071, 7.766], [8.218, 5.172, 5.832], [0.951, 0.298, 6.112], [2.693, 2.35, 5.945], [10.4, 7.28, 5.832], [2.547, 5.174, 7.376], [3.906, 0.121, 8.744], [10.117, 8.341, 10.039], [8.208, 7.57, 8.732], [5.4, 6.366, 7.298], [3.919, 6.022, 5.248], [6.625, 0.3, 8.473], [1.715, 1.569, 8.274], [0.433, 2.092, 13.948], [4.995, 1.237, 6.64], [9.597, 8.398, 8.463], [3.162, 4.442, 8.703], [3.12, 7.67, 7.176], [1.366, 6.71, 5.431], [7.042, 5.736, 11.299], [2.421, 0.944, 17.92], [1.784, 9.68, 23.747], [1.785, 6.182, 23.752], [8.047, 9.619, 19.7], [3.976, 4.453, 19.579], [1.782, 2.679, 23.748], [6.59, 9.524, 18.263], [0.14, 6.21, 20.096], [3.883, 0.977, 19.495], [2.832, 6.177, 19.913], [10.337, 2.623, 19.912], [5.362, 6.216, 20.141], [10.368, 0.736, 17.966], [4.189, 4.432, 21.738], [0.377, 4.529, 18.201], [9.439, 4.438, 21.737], [2.935, 7.931, 23.323], [2.828, 9.717, 19.694], [0.093, 9.628, 20.04], [9.442, 7.93, 21.738], [0.101, 7.81, 18.1], [2.931, 0.93, 23.32], [6.71, 0.933, 21.935], [1.475, 6.272, 18.454], [0.349, 9.68, 22.218], [5.6, 6.182, 22.222], [3.983, 8.02, 19.617], [9.235, 7.905, 19.6], [9.436, 0.936, 21.735], [1.464, 4.432, 21.933], [9.475, 9.684, 23.686], [9.473, 2.684, 23.688], [8.144, 6.18, 20.062], [9.477, 6.182, 23.694], [5.256, 2.71, 20.014], [2.665, 7.897, 17.982], [1.379, 9.61, 18.062], [9.415, 4.536, 19.613], [6.714, 4.433, 21.932], [5.397, 4.588, 18.146], [7.847, 4.303, 18.398], [5.313, 9.686, 20.069], [4.185, 0.931, 21.738], [7.036, 6.181, 23.751], [4.226, 9.683, 23.696], [7.414, 9.962, 16.573], [6.335, 2.731, 17.967], [8.181, 0.932, 23.32], [5.378, 7.867, 18.127], [4.226, 6.179, 23.691], [8.185, 7.931, 23.322], [1.469, 7.931, 21.932], [2.932, 4.429, 23.322], [7.033, 2.684, 23.749], [6.716, 7.93, 21.934], [5.596, 2.683, 22.222], [7.035, 9.68, 23.748], [9.285, 0.745, 19.687], [4.542, 3.596, 15.88], [5.597, 9.681, 22.223], [5.275, 0.876, 18.036], [7.858, 1.557, 18.584], [0.346, 2.682, 22.219], [1.969, 3.246, 15.966], [8.183, 4.432, 23.321], [1.46, 0.931, 21.931], [1.093, 2.499, 17.973], [0.348, 6.183, 22.222], [0.31, 4.718, 14.446], [6.71, 6.127, 18.652], [4.191, 7.937, 21.741], [4.223, 2.681, 23.69], [1.268, 9.38, 16.14], [9.62, 8.221, 15.533], [6.649, 4.635, 14.962], [8.615, 1.161, 16.331], [1.8, 5.558, 13.094], [4.475, 1.512, 14.699], [7.023, 2.518, 16.15], [7.869, 7.693, 18.056], [2.694, 2.891, 19.386], [3.412, 8.356, 15.539], [6.203, 1.852, 12.764], [6.832, 9.982, 13.206], [1.981, 8.932, 12.225], [2.974, 5.599, 14.931]]}, "structure_after_r2SCAN": {"cell_angstrom": [10.5, 10.5, 29.0], "elements": "O Si O Si O O O Si Si Si Si O O O O O O O Si O O O O O O O O Si Si O O O Si Si Si Si O O O O O Si O Si Si O O Si O O O Si Si Si O O Si O O O O O O O O O O Si Si O O Si O O O O Hf O Hf O Hf O O O O O O O Hf O O O O Hf O Hf Hf Hf Hf Hf O O O O O O O O Hf Hf O O O O O O O O Hf Hf O O Hf O Hf O O Hf O Hf O Hf O O Hf O Hf O Hf Hf O Hf O O O Tl Tl Lu Lu Tl O O O Tl O Tl Tl O", "tags": "11100011011101111000110011011101001011001111000111100000000100000100000112211211111112122112122122112222121111211122211212222222211211212212112211111111111111", "positions_angstrom": [[8.198, 6.829, 11.632], [9.494, 1.231, 13.134], [7.05, 2.335, 10.187], [8.991, 2.382, 6.352], [5.299, 9.043, 7.251], [9.316, 6.219, 5.266], [8.642, 0.443, 14.242], [7.066, 2.676, 11.805], [4.609, 7.704, 7.834], [1.901, 2.997, 10.882], [0.116, 3.38, 14.781], [1.298, 10.419, 10.004], [9.418, 9.768, 7.613], [0.439, 2.292, 10.765], [7.082, 5.386, 9.702], [3.002, 6.755, 11.51], [4.199, 5.242, 9.625], [3.86, 3.095, 8.139], [1.38, 1.75, 6.71], [6.755, 5.609, 5.258], [8.55, 2.266, 12.335], [4.529, 7.753, 9.455], [10.026, 8.776, 5.264], [5.055, 3.831, 5.999], [2.995, 1.798, 10.574], [9.085, 0.779, 9.643], [8.08, 2.36, 7.705], [4.274, 6.567, 10.574], [9.712, 7.02, 10.961], [0.29, 7.025, 12.123], [10.437, 7.407, 7.463], [7.038, 4.326, 12.047], [5.292, 5.45, 5.932], [2.692, 6.386, 6.282], [2.579, 0.794, 9.375], [8.342, 5.941, 8.891], [5.584, 6.47, 11.549], [9.685, 5.797, 9.834], [0.071, 2.704, 6.624], [8.96, 0.892, 5.647], [1.924, 4.07, 9.665], [2.725, 4.522, 15.937], [2.262, 3.669, 12.271], [10.44, 0.771, 10.535], [9.948, 10.167, 6.115], [8.339, 5.241, 7.45], [8.464, 3.611, 5.432], [7.705, 1.436, 9.01], [10.105, 0.177, 12.021], [2.285, 5.24, 17.349], [9.596, 2.968, 15.978], [4.161, 2.634, 6.617], [5.199, 0.071, 7.766], [8.218, 5.172, 5.832], [0.951, 0.298, 6.112], [2.693, 2.35, 5.945], [10.4, 7.28, 5.832], [2.547, 5.174, 7.376], [3.906, 0.121, 8.744], [10.089, 8.385, 10.03], [8.208, 7.57, 8.732], [5.4, 6.366, 7.298], [3.919, 6.022, 5.248], [6.625, 0.3, 8.473], [1.715, 1.569, 8.274], [0.213, 2.072, 13.802], [4.995, 1.237, 6.64], [9.597, 8.398, 8.463], [3.162, 4.442, 8.703], [3.12, 7.67, 7.176], [1.366, 6.71, 5.431], [7.004, 5.753, 11.276], [1.723, 1.212, 17.656], [1.056, 9.96, 23.416], [1.057, 6.462, 23.421], [7.343, 9.9, 19.361], [3.303, 4.724, 19.28], [1.054, 2.96, 23.417], [5.893, 9.849, 17.922], [-0.568, 6.493, 19.762], [3.2, 1.257, 19.179], [2.128, 6.448, 19.638], [9.62, 2.895, 19.578], [4.67, 6.524, 19.807], [9.674, 0.97, 17.641], [3.461, 4.713, 21.407], [-0.302, 4.795, 17.884], [8.711, 4.718, 21.406], [2.207, 8.211, 22.992], [2.135, 9.962, 19.36], [-0.622, 9.913, 19.723], [8.714, 8.21, 21.407], [-0.551, 8.092, 17.771], [2.203, 1.211, 22.989], [5.982, 1.213, 21.604], [0.795, 6.524, 18.173], [-0.379, 9.96, 21.887], [4.872, 6.462, 21.891], [3.306, 8.276, 19.294], [8.548, 8.199, 19.248], [8.708, 1.217, 21.404], [0.736, 4.713, 21.602], [8.747, 9.964, 23.355], [8.745, 2.965, 23.357], [7.455, 6.474, 19.728], [8.749, 6.462, 23.363], [4.549, 2.984, 19.685], [2.01, 8.113, 17.666], [0.728, 9.867, 17.751], [8.71, 4.818, 19.269], [5.986, 4.714, 21.601], [4.738, 4.902, 17.861], [7.165, 4.593, 18.054], [4.616, 9.966, 19.734], [3.457, 1.212, 21.407], [6.308, 6.462, 23.42], [3.498, 9.963, 23.365], [6.585, 10.31, 16.155], [5.576, 3.023, 17.484], [7.453, 1.213, 22.989], [4.687, 8.182, 17.777], [3.498, 6.46, 23.36], [7.457, 8.211, 22.991], [0.741, 8.212, 21.601], [2.204, 4.71, 22.991], [6.305, 2.964, 23.418], [5.988, 8.211, 21.603], [4.868, 2.963, 21.891], [6.307, 9.961, 23.417], [8.559, 1.023, 19.352], [4.007, 3.54, 15.934], [4.869, 9.961, 21.892], [4.573, 1.145, 17.711], [7.136, 1.798, 18.21], [-0.382, 2.963, 21.888], [1.462, 3.412, 15.792], [7.455, 4.713, 22.99], [0.732, 1.212, 21.6], [0.415, 2.755, 17.716], [-0.38, 6.463, 21.891], [0.018, 4.742, 13.999], [6.044, 6.425, 18.327], [3.463, 8.218, 21.41], [3.495, 2.962, 23.359], [0.811, 9.633, 15.821], [9.416, 8.44, 14.974], [6.041, 4.868, 14.616], [8.013, 1.419, 16.089], [1.683, 5.571, 12.918], [3.728, 1.826, 13.851], [6.545, 2.86, 15.796], [7.184, 8.005, 17.718], [2.001, 3.16, 19.11], [3.026, 8.575, 15.436], [5.929, 1.962, 12.647], [6.324, 10.002, 13.568], [1.985, 8.984, 12.154], [2.733, 5.62, 14.757]]}, "run_times": ["melt and quench of 2 cells with the learned potential PET-MAD, 64 runs (158 atoms): 1,978 to 5,809 s each on 4 vCPUs (AMD EPYC, Intel Xeon).", "r²SCAN relaxation, 126 runs (158 atoms): 113 to 1,008 s each on 16 vCPUs (AMD EPYC, Intel Xeon).", "HSE06 single point, 3 runs (158 atoms): 393 to 486 s each on 16 vCPUs (AMD EPYC)."]}